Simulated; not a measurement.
{"formula": "Tl4PbCdO8", "space_group": "R3m", "property": "orbital make-up of the electronic states", "method": {"name": "r²SCAN, with Löwdin's projections of the states", "program": "our DFT code", "known_error": "In our tests on 61 crystals, our DFT code and VASP agreed within 0.05 eV on a centre and 1 point on a share nine times in ten, but another choice of orbitals often changes a share by 10 to 60% of itself, and typically moves a centre by 0.1 eV, or by 0.3 for an early metal's d and 0.7 for a metal's p."}, "notes": ["Our DFT code projects the states on free atoms' orbitals, made orthogonal by Löwdin's method, and our own script averages over energy, so counts and shares are approximate.", "A shell's centre is the mean energy of the middle 80% of its filled states, over all its element's atoms, and its marks are the means around their 10% and 90% points. Its count includes its share of the bonds, so a formally empty shell has one too.", "What a shell has below the lowest energy that is counted, as in the 2s bands of N, O and F, is left out, so its count can be short.", "In our tests against measurement (in arXiv:1505.05245 and arXiv:2007.11150), r²SCAN put the d states of Zn and Cd 1.6 to 3.2 eV too high.", "Densities of states are of both spins, and are converged to about 5%, except beside narrow peaks and in dips. Those at the Fermi level are averaged over about 0.1 eV, so beside a steep edge they take in its tail.", "The rest of the states lies in shells that aren't named, such as most elements' outer s, or in no orbital, as between the atoms. Most metals' empty p shells aren't projected on, so their neighbours' counts and shares take in part of that weight.", "These states are calculated without spin–orbit coupling, which would split Pb 6p and Tl 6p."], "caution": "The crystal's structure or ground state is in some doubt; see the notes after the results.", "structure": {"cell": {"a": 6.826, "c": 16.681}, "sites": [["Tl", "3a", 0, 0, 0], ["Tl", "9b", 0.1666, 0.8334, 0.4595], ["Pb", "3a", 0, 0, 0.626], ["Cd", "3a", 0, 0, 0.254], ["O", "3a", 0, 0, 0.389], ["O", "3a", 0, 0, 0.8601], ["O", "9b", 0.1444, 0.8556, 0.7106], ["O", "9b", 0.1829, 0.8171, 0.2096]], "relaxed_in": "r²SCAN", "starting_structure": "a calculated one from the Alexandria database"}, "values": {"filled_shells": {"Tl 6s": {"electrons_per_atom": 1.0, "centre_eV": -6.46, "lower_mark_eV": -7.6, "upper_mark_eV": -1.6}, "Tl 6p": {"electrons_per_atom": 0.7, "centre_eV": -4.61, "lower_mark_eV": -6.8, "upper_mark_eV": -2.8}, "Pb 6s": {"electrons_per_atom": 1.1, "centre_eV": -8.76, "lower_mark_eV": -9.5, "upper_mark_eV": -5.8}, "Pb 6p": {"electrons_per_atom": 0.9, "centre_eV": -5.17, "lower_mark_eV": -6.8, "upper_mark_eV": -3.8}, "Cd 4d": {"electrons_per_atom": 9.9, "centre_eV": -8.85, "lower_mark_eV": -9.1, "upper_mark_eV": -7.9}, "O 2p": {"electrons_per_atom": 4.9, "centre_eV": -4.18, "lower_mark_eV": -7.1, "upper_mark_eV": -2.7}}, "states_at_the_fermi_level_per_eV_per_atom": 0.046, "mean_states_per_eV_per_atom_in_ranges_from_the_fermi_level": {"−1.5 to 0 eV": 0.082, "−0.3 to 0 eV": 0.1, "0 to 0.3 eV": 0.11, "0 to 1.5 eV": 0.21}, "shares_at_the_fermi_level_percent": {"O 2p": 46, "Tl 6s": 32, "Tl 6p": 6, "Pb 6s": 3, "Pb 6p": 1, "the rest": 11}, "states_at_the_fermi_level_per_eV_per_atom_of_its_element": {"Tl 6s": 0.051, "Tl 6p": 0.009, "Pb 6s": 0.022, "Pb 6p": 0.009, "Cd 4d": 0.0, "O 2p": 0.037}}, "ground_state": {"method": "r²SCAN", "program": "our DFT code", "energy_above_hull_meV_per_atom": 62, "magnetic_order": "none"}, "notes_on_the_results": {"notes": ["Energies are from the Fermi level, and states are counted down to −12 eV, or −17 for Tl 6s, Pb 6s and Cd 4d. A shell may have gaps between its marks, so its centre is a mean and needn't be a level. Weight in a distant band can pull a mark far out, and the centre too.", "Within 1.5 eV of the Fermi level the density of states, per eV and atom and averaged over about 0.1 eV, is highest (0.42) at +0.40 eV. It stays above half of that from +0.23 to +0.58 eV. Within 1.5 eV of the Fermi level it is lowest (0.034) at the lower end of that range.", "The remaining notes are on the crystal's structure and ground state.", "The ground state's bands, in r²SCAN, touch or overlap only slightly, and that functional can close a real gap."]}, "run_times": {"this_property": ["Our DFT code, r²SCAN single point with density of states (14 atoms, 7×7×7 k-mesh, 12×12×12 k-mesh for the density of states): 23 s on 16 vCPUs (AMD EPYC)."]}}